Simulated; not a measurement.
{"formula": "MgMn6As4", "space_group": "P-6m2", "property": "magnetic ground state among collinear orders", "method": {"name": "r²SCAN", "program": "dft", "known_error": "On metals of V to Ni other than oxides and halides in our tests, it told rightly whether a magnet has a net moment or is an antiferromagnet in 82 of 96, made strong magnets' net moments 14% too large on average, and gave moments to 13 of 22 that have no magnetic order. Its competing phases and elements may have used any of our builds. Put on one zero, their energies agreed within 0.13 meV per atom in nine of ten, but about one magnetic run in fifty ended in another state."}, "notes": ["The moments are spins alone, and a site's is that within a sphere whose radius is about 0.4 of its atom's shortest bond.", "A label such as Mn1 counts that element's sites, in the structure's order.", "The polarisation is averaged over about 0.1 eV.", "Moments that are too large can reverse the polarisation's sign, as they do in iron.", "In our tests r²SCAN made most magnetic metals' net moments too large, a few by over half. A weak moment can be several times too large, and even a large one may not be real.", "r²SCAN's large moments on Mn made several metals' volumes over 5% too large in our tests."], "caution": "Some of these results are doubtful; see the notes after them.", "structure": {"cell": {"a": 7.503, "c": 3.709}, "sites": [["Mg", "1a", 0, 0, 0], ["Mn", "3j", 0.5389, 0.4611, 0], ["Mn", "3k", 0.2007, 0.7993, 0.5], ["As", "1c", "1/3", "2/3", 0], ["As", "3k", 0.8258, 0.1742, 0.5]], "relaxed_in": "r²SCAN", "starting_structure": "a calculated one from the Alexandria database"}, "values": {"magnetic_order": "ferrimagnetic", "kind_of_order_is_decided_in_this_method": false, "net_moment_μB_per_formula_unit": 0.5, "magnetisation_T": 0.032, "site_moments_μB": {"Mn1": [3.9, -3.83], "Mn2": [3.5, -3.5]}, "spin_polarisation_at_fermi_level_percent": 2, "list_of_orders": [{"order": "the ground state's order (spins opposed in 2/3 of the Mn1–Mn1 pairs at 2.88 Å, 2/3 of the Mn2–Mn2 pairs at 2.99 Å and 1/3 of the Mn1–Mn2 pairs at 2.99 Å)", "energy_meV_per_magnetic_atom": -180}, {"order": "spins opposed in none of the Mn1–Mn1 pairs at 2.88 Å, none of the Mn2–Mn2 pairs at 2.99 Å and all of the Mn1–Mn2 pairs at 2.99 Å", "energy_meV_per_magnetic_atom": -175}, {"order": "spins opposed in 2/3 of the Mn1–Mn1 pairs at 2.88 Å, none of the Mn2–Mn2 pairs at 2.99 Å and all of the Mn1–Mn2 pairs at 2.99 Å", "energy_meV_per_magnetic_atom": -171}, {"order": "parallel spins", "energy_meV_per_magnetic_atom": 0}]}, "ground_state": {"method": "r²SCAN", "program": "dft", "energy_above_hull_meV_per_atom": 61}, "notes_on_the_results": {"notes": ["By their coarse meshes of k-points, the list's energies can be several meV off.", "The magnetic order is undecided, since the lowest states are too close to rank with confidence. One of them has opposed spins and no net moment, and the values are for another. Spins are opposed in 2/3 of the Mn1–Mn1 pairs at 2.88 Å and in 2/3 of the Mn2–Mn2 pairs at 2.99 Å.", "This is the lowest state found from 25 collinear starts. The list's distances and energies, per Mn, are from rougher runs with fewer k-points, on one structure close to the final one. With the two compared states relaxed and with the full k-points, this state lies 168 meV per Mn below parallel spins. The list leaves out further states, from −129 up.", "By our own fit to the orders' energies, the couplings compete. So a non-collinear order, which this search leaves out, may be lower.", "In its magnetic order, a distortion strains the crystal by up to 0.3% and shifts atoms by up to 0.10 Å, which is averaged out in the structure that is given."]}}